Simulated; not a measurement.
{"material": "Au(001) on MoB₂(01−12) (rhombohedral MoB₂ structure)", "family": "metal films on borides", "design": {"metal": "Au(001)", "substrate": "MoB2(01-12)"}, "interface": "Au(001) on MoB₂(01−12) (rhombohedral MoB₂ structure)", "metal_structure": "fcc", "model": "A clean film on a clean face, at 0 K. It is strained to a common cell with at least six of its atoms to a layer, and never to a smaller one or a multiple of that, even where the two lattices match, so it usually meets the face at many different sites. The work of adhesion is the work to part them, or twice the metal's surface energy if that is less. The contact angle follows from it by the Young–Dupré equation.", "method": "r²SCAN+rVV10 with PAW at 450 eV, in the DFT code. The learned potential PET-MAD searched for the face's reconstruction and the film's placing, and DFT relaxed the lowest that it found, with the ceramic's lower half held and the film's outer layers rigid. There is no dipole correction. Each material's crystal and surface energy, and an insulator's band edges, were calculated once beforehand, and aren't among this design's timed runs.", "check_against_measurements": {"summary": "The work of adhesion was compared with published wetting, mostly read at second hand (Samsonov 1973, Passerone 2006 and 2007, and others). Nearly all is of liquid drops, whose works were divided by 0.78, the median ratio of the liquids' measured tensions to the calculated surface energies. On 18 pairs, changes were 1.21 J/m² off, against 1.36 for predicting none. All 18 were calculated to wet fully, though 13 were measured at over 90°, perhaps on oxidised faces. Each value is then twice the metal's surface energy, whatever the substrate. With one disputed pair, Cu on TiB₂, the method is no better than predicting no change. The height is unchecked. Those pairs are all on TiB₂, ZrB₂ and HfB₂, so the other borides are unchecked, as are films of Sb, Bi and compounds.", "properties": {"work of adhesion": {"bar": "missed, with an error in a change of 1.21 J/m² where at most 0.45 was allowed, and 55% of signs right where 80% were needed", "least_change_taken_as_resolved": "1.3 J/m²"}}}, "work_of_adhesion_J_per_m2": 2.79, "work_to_part_J_per_m2": 2.98, "work_to_part_before_sides_relax_J_per_m2": 3.49, "work_to_part_by_PET_MAD_J_per_m2": 2.16, "given_back_as_sides_relax_J_per_m2": {"film": 0.34, "ceramic": 0.18}, "contact_angle_degrees": 0, "metal_surface_energy_J_per_m2": 1.39, "ceramic_surface_energy_mean_of_both_faces_J_per_m2": 3.27, "first_layer_above_highest_ceramic_atom_angstrom": 1.82, "first_layer_to_nearest_ceramic_atom": {"Au–Mo": {"least_angstrom": 2.65, "mean_angstrom": 2.87, "film_atoms": 8, "film_atoms_near_the_least": 6, "near_means_within_angstrom": 0.35}, "Au–B": {"least_angstrom": 2.21, "mean_angstrom": 2.47, "film_atoms": 8, "film_atoms_near_the_least": 6, "near_means_within_angstrom": 0.35}}, "in_the_top_angstrom_of_a_cell_of_the_bare_face": "1 Mo and 4 B", "area_angstrom2": 64.7, "film_principal_strains": [0.0228, -0.0597], "angle_as_laid_between_film_shortest_in_plane_bond_and_face_shortest_repeat_degrees": 18.8, "k_mesh": [4, 3, 1], "crystals": ["MoB₂ is indexed in R-3m, with a = 3.010 Å, c = 20.848 Å, as DFT relaxed it. It started from the Materials Project's entry mp-2331, which PET-MAD relaxed first."], "structure_relaxed_by_PET_MAD": {"cell_angstrom": [[3.01, 7.163, 0.0], [-9.029, 0.0, 0.0], [0.0, 0.0, 28.444]], "elements": ["Mo", "Mo", "Mo", "B", "B", "B", "B", "B", "B", "B", "B", "B", "B", "B", "B", "Mo", "Mo", "Mo", "Mo", "Mo", "Mo", "B", "B", "B", "B", "B", "B", "B", "B", "B", "B", "B", "B", "Mo", "Mo", "Mo", "Mo", "Mo", "Mo", "B", "B", "B", "B", "B", "B", "B", "B", "B", "B", "B", "B", "Mo", "Mo", "Mo", "Mo", "Mo", "Mo", "B", "B", "B", "B", "B", "B", "B", "B", "B", "B", "B", "B", "Mo", "Mo", "Mo", "Au", "Au", "Au", "Au", "Au", "Au", "Au", "Au", "Au", "Au", "Au", "Au", "Au", "Au", "Au", "Au", "Au", "Au", "Au", "Au", "Au", "Au", "Au", "Au", "Au", "Au", "Au", "Au", "Au", "Au", "Au", "Au"], "positions_angstrom": [[-4.514, 6.334, 5.5], [-1.504, 6.334, 5.5], [1.505, 6.334, 5.5], [-6.019, 0.826, 5.688], [-3.009, 0.826, 5.688], [0.0, 0.826, 5.688], [-4.514, 4.21, 6.178], [-1.504, 4.21, 6.178], [1.506, 4.21, 6.178], [-6.018, 4.948, 6.463], [-3.009, 4.948, 6.463], [0.001, 4.948, 6.463], [-4.514, 1.199, 6.361], [-1.505, 1.199, 6.361], [-7.524, 1.199, 6.361], [-6.019, 2.784, 7.095], [-3.009, 2.784, 7.095], [0.0, 2.784, 7.095], [-6.019, 6.914, 7.822], [-3.009, 6.914, 7.822], [0.0, 6.914, 7.822], [-4.514, 1.432, 8.251], [-1.505, 1.432, 8.251], [-7.524, 1.432, 8.251], [-6.019, 4.78, 8.394], [-3.009, 4.78, 8.394], [0.0, 4.78, 8.394], [-4.514, 5.577, 9.05], [-1.505, 5.577, 9.05], [1.505, 5.577, 9.05], [-6.019, 1.691, 9.107], [-3.009, 1.691, 9.107], [0.0, 1.691, 9.107], [-4.514, 3.424, 9.582], [-1.505, 3.424, 9.582], [-7.524, 3.424, 9.582], [-4.513, 0.389, 10.386], [-1.505, 0.387, 10.381], [-7.525, 0.39, 10.385], [-6.019, 2.097, 10.836], [-3.007, 2.1, 10.835], [-0.001, 2.097, 10.835], [-4.513, 5.384, 10.891], [-1.507, 5.383, 10.89], [1.505, 5.383, 10.888], [-6.018, 6.209, 11.56], [-3.009, 6.209, 11.573], [-0.003, 6.207, 11.56], [-4.511, 2.36, 11.688], [-1.5, 2.355, 11.692], [-7.524, 2.362, 11.685], [-6.02, 4.063, 12.117], [-3.001, 4.065, 12.125], [-0.007, 4.062, 12.123], [-6.025, 1.01, 12.895], [-3.002, 1.006, 12.889], [0.015, 1.016, 12.898], [-4.504, 2.646, 13.462], [-1.493, 2.655, 13.474], [-7.518, 2.688, 13.458], [-6.017, 5.996, 13.399], [-3.022, 6.02, 13.436], [-0.006, 6.012, 13.399], [-4.532, 6.766, 13.945], [-1.505, 6.794, 14.012], [1.506, 6.794, 13.951], [-6.008, 2.926, 14.244], [-3.002, 2.937, 14.236], [0.006, 2.957, 14.277], [-4.531, 4.623, 14.554], [-1.53, 4.674, 14.527], [1.515, 4.694, 14.497], [1.409, 7.391, 16.073], [3.053, 10.707, 16.528], [0.153, 10.207, 16.467], [-2.652, 9.492, 16.397], [4.081, 8.058, 15.651], [-1.247, 6.977, 16.214], [-0.611, 13.021, 16.774], [5.743, 12.172, 16.836], [3.44, 6.78, 18.788], [4.798, 10.242, 18.753], [2.185, 9.253, 18.655], [-0.372, 8.394, 18.557], [-2.967, 7.686, 18.714], [3.762, 12.974, 18.67], [1.211, 11.979, 18.662], [-1.478, 11.084, 18.789], [1.526, 7.574, 20.894], [3.031, 11.155, 20.894], [0.398, 10.26, 20.894], [-2.236, 9.364, 20.894], [4.16, 8.469, 20.894], [-1.107, 6.678, 20.894], [-0.731, 12.946, 20.894], [5.664, 12.051, 20.894], [3.407, 6.678, 22.944], [4.912, 10.26, 22.944], [2.278, 9.364, 22.944], [-0.355, 8.469, 22.944], [-2.988, 7.574, 22.944], [3.783, 12.946, 22.944], [1.15, 12.051, 22.944], [-1.484, 11.155, 22.944]]}, "structure_relaxed_by_DFT": {"cell_angstrom": [[3.01, 7.163, 0.0], [-9.029, 0.0, 0.0], [0.0, 0.0, 28.444]], "elements": ["Mo", "Mo", "Mo", "B", "B", "B", "B", "B", "B", "B", "B", "B", "B", "B", "B", "Mo", "Mo", "Mo", "Mo", "Mo", "Mo", "B", "B", "B", "B", "B", "B", "B", "B", "B", "B", "B", "B", "Mo", "Mo", "Mo", "Mo", "Mo", "Mo", "B", "B", "B", "B", "B", "B", "B", "B", "B", "B", "B", "B", "Mo", "Mo", "Mo", "Mo", "Mo", "Mo", "B", "B", "B", "B", "B", "B", "B", "B", "B", "B", "B", "B", "Mo", "Mo", "Mo", "Au", "Au", "Au", "Au", "Au", "Au", "Au", "Au", "Au", "Au", "Au", "Au", "Au", "Au", "Au", "Au", "Au", "Au", "Au", "Au", "Au", "Au", "Au", "Au", "Au", "Au", "Au", "Au", "Au", "Au", "Au", "Au"], "positions_angstrom": [[-4.514, 6.334, 5.5], [-1.504, 6.334, 5.5], [1.505, 6.334, 5.5], [-6.019, 0.826, 5.688], [-3.009, 0.826, 5.688], [0.0, 0.826, 5.688], [-4.514, 4.21, 6.178], [-1.504, 4.21, 6.178], [1.506, 4.21, 6.178], [-6.018, 4.948, 6.463], [-3.009, 4.948, 6.463], [0.001, 4.948, 6.463], [-4.514, 1.199, 6.361], [-1.505, 1.199, 6.361], [-7.524, 1.199, 6.361], [-6.019, 2.784, 7.095], [-3.009, 2.784, 7.095], [0.0, 2.784, 7.095], [-6.019, 6.914, 7.822], [-3.009, 6.914, 7.822], [0.0, 6.914, 7.822], [-4.514, 1.432, 8.251], [-1.505, 1.432, 8.251], [-7.524, 1.432, 8.251], [-6.019, 4.78, 8.394], [-3.009, 4.78, 8.394], [0.0, 4.78, 8.394], [-4.514, 5.577, 9.05], [-1.505, 5.577, 9.05], [1.505, 5.577, 9.05], [-6.019, 1.691, 9.107], [-3.009, 1.691, 9.107], [0.0, 1.691, 9.107], [-4.514, 3.424, 9.582], [-1.505, 3.424, 9.582], [-7.524, 3.424, 9.582], [-4.515, 0.382, 10.393], [-1.5, 0.383, 10.394], [-7.523, 0.385, 10.396], [-6.018, 2.108, 10.82], [-3.005, 2.105, 10.823], [0.002, 2.112, 10.822], [-4.51, 5.39, 10.885], [-1.509, 5.388, 10.881], [1.505, 5.388, 10.881], [-6.016, 6.191, 11.558], [-3.008, 6.192, 11.571], [-0.003, 6.189, 11.553], [-4.511, 2.372, 11.678], [-1.498, 2.369, 11.686], [-7.525, 2.376, 11.678], [-6.016, 4.061, 12.122], [-3.002, 4.061, 12.131], [-0.007, 4.059, 12.124], [-6.021, 1.026, 12.853], [-3.008, 1.028, 12.846], [0.009, 1.031, 12.88], [-4.503, 2.654, 13.465], [-1.498, 2.67, 13.477], [-7.515, 2.713, 13.452], [-6.02, 5.997, 13.397], [-3.015, 6.017, 13.418], [-0.009, 6.005, 13.378], [-4.525, 6.773, 13.944], [-1.498, 6.778, 13.992], [1.498, 6.788, 13.946], [-6.011, 2.936, 14.253], [-3.003, 2.926, 14.258], [0.006, 2.95, 14.301], [-4.53, 4.621, 14.547], [-1.532, 4.672, 14.523], [1.506, 4.697, 14.506], [1.414, 7.332, 16.094], [3.052, 10.761, 16.538], [0.139, 10.183, 16.461], [-2.643, 9.399, 16.37], [4.014, 8.108, 15.647], [-1.247, 6.897, 16.221], [-0.7, 13.097, 16.729], [5.767, 12.072, 16.838], [3.402, 6.787, 18.691], [4.786, 10.203, 18.683], [2.142, 9.239, 18.555], [-0.395, 8.353, 18.482], [-2.992, 7.672, 18.672], [3.747, 12.945, 18.589], [1.184, 12.008, 18.562], [-1.451, 11.06, 18.72], [1.514, 7.56, 20.759], [3.019, 11.142, 20.759], [0.386, 10.247, 20.759], [-2.248, 9.351, 20.759], [4.148, 8.456, 20.759], [-1.119, 6.665, 20.759], [-0.743, 12.933, 20.759], [5.652, 12.038, 20.759], [3.395, 6.665, 22.809], [4.9, 10.247, 22.809], [2.267, 9.351, 22.809], [-0.367, 8.456, 22.809], [-3.0, 7.56, 22.809], [3.771, 12.933, 22.809], [1.138, 12.038, 22.809], [-1.495, 11.142, 22.809]]}, "work_of_adhesion_is_capped": "The calculated work to part is larger than the metal's own work of cohesion, so the work of adhesion is the latter. The work to part is the interface's, and a margin of under about 0.1 J/m² doesn't settle which would break first.", "run_times": ["search of a film's placings with PET-MAD (104 atoms): 81 s on 16 vCPUs (AMD EPYC).", "r²SCAN+rVV10 relaxation of a slab, 5 runs (32 to 104 atoms): 62 to 464 s each on 16 vCPUs (Intel Xeon)."]}